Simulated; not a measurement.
{"formula": "LaRh2O5", "space_group": "Pnma", "property": "band gap", "method": {"name": "HSE06, without phonons or spin–orbit coupling", "program": "The DFT code, with its own PAW data", "known_error": "We have no test on such magnets, and in our tests on 44 magnetic insulators of 3d metals HSE06 missed the measured gap by 0.7 eV on average."}, "notes": ["In our tests on eight semiconductors of Ru or Ir, HSE06's gaps were 0.3 eV wider than measured on average, and r²SCAN's were the nearer in six.", "An atomic sphere holds only a third to three quarters of a 4d or 5d ion's spin.", "The remaining notes are on the crystal's structure and ground state.", "Without a U, r²SCAN can turn an insulating oxide or halide with moments into a metal.", "r²SCAN can give a metal moments that are too large, or that the real one lacks, and can choose the wrong order."], "caution": "Some of these results are doubtful; see the notes after them.", "structure": {"cell": {"a": 7.276, "b": 10.053, "c": 5.139}, "sites": [["La", "4c", 0.2378, 0.25, 0.1787], ["Rh", "8d", 0.0791, 0.5586, 0.252], ["O", "4c", 0.3893, 0.25, 0.6051], ["O", "8d", 0.0221, 0.1168, 0.409], ["O", "8d", 0.1677, 0.0455, 0.9232]], "relaxed_in": "r²SCAN", "starting_structure": "a guess, made by putting other elements into another crystal's structure, and relaxing or resizing it with learned potentials"}, "values": {"band_gap_eV": 0.56, "gap_type": null, "least_direct_gap_eV": null, "sizes_of_the_largest_moments_within_atomic_spheres_μB": {"Rh": 0.44, "O": 0.21}}, "ground_state": {"method": "r²SCAN", "program": "dft", "energy_above_hull_meV_per_atom": 4, "band_gap_eV": 0.0, "magnetic_order": "ferromagnetic"}, "notes_on_the_results": {"notes": ["By itself the majority spin has a gap of 2.69 eV, and the minority spin one of 0.56.", "The band edges were sought over the whole zone, but the least direct gap wasn't.", "HSE06's state is the lowest that the DFT code found in a search among other orbitals, spin states and valences, in the ground state's cell and magnetic order.", "It lies 2.2 meV per atom below the state that HSE06 reaches without a search, which over the whole zone has no gap, or one under 0.05 eV.", "Atoms of Rh whose moments are alike in size in r²SCAN, at about 0.25 μB, have from 0.12 to 0.44 μB in it.", "Its electrons have less symmetry than the structure, which wasn't relaxed in that state.", "A distortion would probably widen the gap.", "The search can miss a lower state, and doesn't try orders of the charges or orbitals that need a larger cell.", "The gap is from a k-mesh of 54 points, and changes by under 1% on one of 128.", "HSE06 can hold up moments and open a false gap in a compound of a 4d or 5d metal that is really a metal, as many ruthenates and molybdates are.", "The structure was relaxed as a metal's, since r²SCAN leaves it no gap."]}, "run_times": {"this_property": ["HSE06 single point (32 atoms, 54 k-points, spin-polarised): 2.2 min on 16 vCPUs (Intel Xeon).", "HSE06 search for a lower state of the electrons (32 atoms, 54 k-points, spin-polarised): 35 min on 16 vCPUs (Intel Xeon).", "HSE06 single point with a search for the band edges (32 atoms, 54 k-points, spin-polarised): 2.9 min on 16 vCPUs (Intel Xeon).", "HSE06 single point with a search for the band edges, on a denser k-mesh (32 atoms, 128 k-points, spin-polarised): 9.9 min on 16 vCPUs (Intel Xeon).", "HSE06 single point, repeated for the band edges of the state without a search (32 atoms, 54 k-points, spin-polarised): 3.3 min on 16 vCPUs (Intel Xeon).", "HSE06 single point for the band edges of the state without a search (32 atoms, 54 k-points, spin-polarised): 2.4 min on 16 vCPUs (Intel Xeon).", "Together these used 15 vCPU-hours."]}}